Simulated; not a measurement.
{"material": "amorphous Si₉₅Mg₅ oxide", "family": "silicate glasses and oxynitrides", "design": {"base": "Si", "second": "Mg", "second_percent": 5, "third": null, "third_percent": 0, "fourth": null, "fourth_percent": 0, "nitrogen": 0}, "nominal_atomic_percent": {"Mg": 1.69, "O": 66.1, "Si": 32.2}, "method": "One cell of this glass, which learned potentials quenched from the melt and DFT then relaxed. One cell's values scatter about the glass's. Springs kept the hot anions from pairing. So fast a quench leaves more disorder than a real glass has, and the composition may really crystallise or unmix. VASP then calculated the cells in r²SCAN+rVV10 at one k-point, without spin. A learned potential proposes how the ions follow a strain or a field, and directions in which it slides are pinned. That can leave one cell's modulus a fifth too high. The moduli are Voigt's averages, an upper bound. Neighbours are counted within 1.32 times the cation's usual distance to its three nearest anions, and their means are over the cations. The mean bond length averages each kind of bond's median. The formation energy is from the elements' crystals and molecules, with no correction. The electrons' responses are plain r²SCAN's. The spectrum is of independent electrons on a finer mesh, with the empty bands raised by HSE06's shift. Tauc's line is fitted where α is 30,000 to 200,000 per cm, and no gap is given where it ends well below the cells' lowest transitions. The index is at 633 nm, from ε∞ in a finite field, with that spectrum's dispersion.", "check_against_measurements": {"summary": "Against measurements on dense films and bulk glasses of oxides and oxynitrides, this method's mean error, and its root-mean-square error in a change, were: density 1% low and 5% (45 cases); Young's modulus 18% low and 21% (29 cases); index 1% high and 3% (34 cases); dielectric constant κ 3% low and 37% (76 cases); Tauc gap 13% low and 23% (31 cases, and 1 with no value). Over amorphous materials of all sorts, they were 1% high and 2% for 50 bond lengths, and 1% high and 13% for 53 coordination numbers. No formation energy or thermal conductivity was compared.", "properties": {"density": {"bar": "met", "least_change_taken_as_resolved": "12%"}, "Young's modulus": {"bar": "missed, with an error in a change of 21% (23% among films), against a bar of 11% and 64% for predicting no change", "least_change_taken_as_resolved": "26%"}, "refractive index": {"bar": "missed, with an error in a change of 4.1% among films, against a bar of 3.5% and 19% for predicting no change", "least_change_taken_as_resolved": "7%"}, "dielectric constant κ": {"bar": "missed, with an error in a change of 37% (45% among films), against a bar of 15% and 90% for predicting no change", "least_change_taken_as_resolved": "57%"}, "Tauc gap": {"bar": "missed, with an error in a change of 23%, against a bar of 9% and 39% for predicting no change", "least_change_taken_as_resolved": "26%"}, "mean bond length": {"bar": "missed, with an error in a change of 2.7% among films, against a bar of 2% and 22% for predicting no change", "least_change_taken_as_resolved": "4%"}, "mean coordination number": {"bar": "missed, with an error in a change of 13% (15% among films), against a bar of 10% and 69% for predicting no change", "least_change_taken_as_resolved": "17%"}}}, "atoms_in_the_cell": {"Mg": 2, "O": 66, "Si": 32}, "density_g_per_cm3": 2.232, "youngs_modulus_gpa": 68.878, "mean_coordination": 4.059, "mean_bond_length_angstrom": 1.654, "formation_energy_ev_per_atom": -2.984, "static_dielectric_constant": 4.0, "refractive_index": 1.466, "tauc_gap_ev": 7.837, "bulk_modulus_gpa": 40.62, "shear_modulus_gpa": 28.289, "electronic_dielectric_constant": 2.126, "hse06_gap_between_levels_at_gamma_ev": 5.911, "failures": [], "structure_from_the_learned_potential": {"cubic_cell_side_angstrom": 11.43, "positions_angstrom": {"Mg": [[10.789, 7.383, 2.909], [0.922, 6.248, 4.749]], "O": [[7.911, 5.408, 1.487], [6.109, 5.55, 6.313], [9.359, 0.595, 11.073], [4.983, 10.676, 10.608], [10.071, 8.83, 6.056], [11.386, 3.956, 7.156], [5.7, 8.207, 6.713], [5.339, 4.599, 1.201], [8.964, 7.803, 1.526], [4.019, 2.104, 7.251], [8.67, 1.603, 2.089], [7.417, 6.869, 10.893], [10.78, 1.909, 5.669], [8.33, 2.095, 4.731], [5.047, 10.579, 8.034], [3.806, 5.107, 7.403], [3.411, 6.254, 0.378], [8.755, 0.991, 7.19], [5.369, 5.608, 9.577], [0.1, 5.671, 2.563], [0.438, 4.129, 4.559], [3.889, 1.134, 4.717], [1.232, 9.75, 2.036], [7.04, 3.485, 2.944], [1.907, 2.505, 5.857], [5.378, 8.902, 0.955], [3.548, 3.69, 9.461], [0.299, 10.299, 4.501], [10.91, 0.209, 1.712], [0.696, 4.805, 0.047], [7.257, 6.877, 8.301], [7.166, 0.142, 9.202], [10.328, 6.645, 4.637], [2.855, 3.693, 1.01], [9.666, 9.108, 3.461], [9.424, 10.443, 8.892], [1.694, 11.396, 0.061], [3.203, 8.657, 10.835], [0.502, 3.114, 2.075], [0.976, 7.276, 10.989], [9.352, 11.192, 4.998], [5.556, 8.236, 9.824], [0.044, 5.643, 9.126], [5.072, 1.541, 9.479], [0.06, 0.468, 9.475], [4.3, 3.705, 5.261], [3.466, 5.58, 2.782], [3.984, 6.328, 5.1], [8.495, 10.489, 1.532], [7.417, 10.153, 7.03], [1.132, 6.235, 6.637], [2.847, 6.368, 9.377], [1.194, 7.931, 3.778], [2.797, 10.167, 4.238], [5.185, 10.42, 5.478], [8.007, 7.273, 5.789], [9.98, 6.326, 7.219], [10.974, 9.975, 11.182], [2.517, 1.239, 9.209], [4.952, 10.687, 2.951], [4.511, 8.09, 3.244], [9.654, 3.776, 3.192], [1.01, 2.374, 11.024], [9.932, 6.188, 11.238], [6.994, 8.944, 2.986], [6.009, 5.932, 3.314]], "Si": [[5.828, 9.821, 6.819], [8.551, 6.54, 0.534], [0.528, 10.654, 0.915], [0.41, 3.119, 5.861], [9.629, 7.233, 5.932], [10.276, 11.044, 10.126], [9.356, 0.419, 1.26], [3.9, 5.211, 8.989], [6.775, 6.969, 6.756], [5.565, 0.02, 9.319], [6.578, 4.852, 2.231], [3.759, 4.987, 1.303], [11.422, 5.585, 7.51], [8.438, 2.728, 3.238], [9.317, 1.229, 5.681], [8.212, 11.144, 8.048], [1.355, 1.01, 10.28], [10.225, 9.867, 4.84], [3.757, 2.203, 8.839], [4.571, 5.127, 6.016], [2.578, 7.163, 10.763], [6.396, 6.865, 9.654], [1.446, 9.497, 3.663], [0.007, 5.988, 10.673], [5.449, 9.199, 2.531], [3.51, 2.35, 5.738], [4.505, 6.521, 3.591], [1.272, 3.484, 0.703], [8.455, 9.129, 2.362], [11.202, 4.207, 3.043], [4.756, 9.119, 10.915], [4.171, 11.0, 4.366]]}}, "structure_relaxed_by_dft": {"cubic_cell_side_angstrom": 11.423, "positions_angstrom": {"Mg": [[10.803, 7.385, 2.896], [0.928, 6.237, 4.74]], "O": [[7.9, 5.416, 1.496], [6.109, 5.548, 6.299], [9.36, 0.593, 11.06], [4.974, 10.681, 10.606], [10.073, 8.821, 6.054], [11.379, 3.951, 7.159], [5.689, 8.2, 6.708], [5.333, 4.601, 1.205], [8.953, 7.808, 1.513], [4.022, 2.118, 7.247], [8.67, 1.615, 2.082], [7.41, 6.866, 10.885], [10.773, 1.903, 5.664], [8.316, 2.085, 4.728], [5.042, 10.584, 8.027], [3.809, 5.114, 7.402], [3.417, 6.253, 0.377], [8.751, 0.983, 7.189], [5.36, 5.615, 9.576], [0.11, 5.668, 2.557], [0.432, 4.124, 4.558], [3.893, 1.14, 4.718], [1.22, 9.726, 2.037], [7.026, 3.485, 2.948], [1.907, 2.507, 5.858], [5.394, 8.892, 0.953], [3.532, 3.696, 9.461], [0.309, 10.287, 4.502], [10.907, 0.204, 1.708], [0.691, 4.783, 0.03], [7.253, 6.878, 8.291], [7.165, 0.13, 9.205], [10.329, 6.642, 4.621], [2.849, 3.69, 1.015], [9.67, 9.097, 3.456], [9.418, 10.419, 8.885], [1.701, 11.364, 0.058], [3.2, 8.66, 10.845], [0.49, 3.105, 2.074], [0.971, 7.268, 11.013], [9.354, 11.183, 4.992], [5.557, 8.245, 9.816], [0.038, 5.662, 9.121], [5.082, 1.555, 9.471], [0.068, 0.453, 9.467], [4.288, 3.717, 5.25], [3.454, 5.584, 2.786], [3.975, 6.341, 5.104], [8.489, 10.487, 1.537], [7.412, 10.139, 7.025], [1.139, 6.217, 6.627], [2.838, 6.379, 9.377], [1.205, 7.92, 3.784], [2.806, 10.17, 4.225], [5.19, 10.414, 5.465], [8.001, 7.276, 5.775], [9.973, 6.315, 7.201], [10.962, 9.953, 11.178], [2.53, 1.233, 9.208], [4.959, 10.694, 2.939], [4.499, 8.099, 3.242], [9.639, 3.781, 3.199], [1.013, 2.348, 11.027], [9.924, 6.17, 11.243], [6.991, 8.937, 2.998], [5.996, 5.939, 3.319]], "Si": [[5.819, 9.816, 6.814], [8.542, 6.537, 0.534], [0.527, 10.634, 0.913], [0.408, 3.114, 5.861], [9.623, 7.227, 5.917], [10.273, 11.026, 10.116], [9.351, 0.424, 1.257], [3.89, 5.217, 8.99], [6.77, 6.969, 6.745], [5.561, 0.027, 9.317], [6.568, 4.856, 2.238], [3.752, 4.985, 1.307], [11.417, 5.581, 7.507], [8.426, 2.73, 3.24], [9.308, 1.224, 5.679], [8.207, 11.127, 8.046], [1.365, 0.991, 10.273], [10.227, 9.857, 4.836], [3.761, 2.211, 8.837], [4.567, 5.134, 6.012], [2.572, 7.167, 10.768], [6.391, 6.87, 9.646], [1.458, 9.486, 3.662], [0.004, 5.981, 10.672], [5.451, 9.199, 2.529], [3.512, 2.357, 5.735], [4.492, 6.53, 3.592], [1.267, 3.469, 0.703], [8.451, 9.124, 2.366], [11.189, 4.203, 3.042], [4.755, 9.122, 10.913], [4.18, 11.003, 4.355]]}}, "run_times": ["melt and quench on the learned potential PET-MAD-S 1.6 (with VASP's single points, to correct its pressure), 5 runs (100 to 101 atoms): 4,221 to 4,540 s each on 4 vCPUs (AMD EPYC).", "r²SCAN+rVV10 relaxation in VASP, 6 runs (100 to 101 atoms): 286 to 644 s each on 16 vCPUs (AMD EPYC, Intel Xeon).", "r²SCAN response to a field in VASP, 4 runs (100 to 101 atoms): 786 to 1,847 s each on 16 vCPUs (AMD EPYC, Intel Xeon).", "r²SCAN+rVV10 force constants in VASP, 4 runs (100 to 101 atoms): 409 to 690 s each on 16 vCPUs (AMD EPYC, Intel Xeon).", "r²SCAN+rVV10 elastic constants in VASP, 6 runs (100 to 101 atoms): 591 to 1,099 s each on 16 vCPUs (AMD EPYC, Intel Xeon).", "HSE06 levels in VASP, 4 runs (100 to 101 atoms): 133 to 176 s each on 16 vCPUs (AMD EPYC, Intel Xeon).", "r²SCAN optical spectrum in VASP, 4 runs (100 to 101 atoms): 342 to 1,166 s each on 16 vCPUs (AMD EPYC, Intel Xeon).", "r²SCAN response to a field in VASP (again, by damped steps, as the Born charges had missed their sum rule), 2 runs (100 to 101 atoms): 1,650 to 3,247 s each on 16 vCPUs (AMD EPYC).", "melt and quench on the learned potential PET-MAD-S 1.6 (100 atoms): 3,268 s on 4 vCPUs (Intel Xeon)."]}